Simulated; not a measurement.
{"formula": "Na3Mg2PaTe6", "space_group": "C2/m", "property": "Bader charges", "method": {"name": "r²SCAN+rVV10, with Bader's analysis of the density", "program": "our DFT code", "known_error": "In our tests on over 100 crystals, our DFT code's and VASP's mean charges of an element differed by 0.01 e in the median, and by about 0.3 e at most, in perchlorates, where our DFT code's match a calculation with all the electrons."}, "notes": ["A Bader charge is not an oxidation state: in a salt it's usually smaller, and in an alloy it also counts how the atoms share the space.", "Our own script averages the atoms' charges, and gives any maximum of the density on a bond between two like atoms of a non-metal or metalloid to those atoms.", "The values leave out spin–orbit coupling.", "The remaining notes are on the crystal's structure and ground state.", "Few compounds of Pa have been made, so a missing competing phase is likelier than usual.", "The gap in r²SCAN+rVV10 is typically 20 to 30% too narrow, by our tests.", "With spin–orbit coupling a gap in r²SCAN+rVV10 is usually too narrow, so it needn't be nearer the real one than the gap without."], "structure": {"cell": {"a": 7.423, "b": 12.849, "c": 7.829, "beta": 108.43}, "sites": [["Na", "2a", 0, 0, 0], ["Na", "4g", 0, 0.3351, 0], ["Mg", "4h", 0, 0.167, 0.5], ["Pa", "2d", 0, 0.5, 0.5], ["Te", "4i", 0.2397, 0, 0.7266], ["Te", "8j", 0.2435, 0.3322, 0.7281]], "relaxed_in": "r²SCAN+rVV10", "starting_structure": "a calculated one from the Alexandria database"}, "values": {"mean_charges_e": {"Na": 0.85, "Mg": 1.65, "Pa": 1.96, "Te": -1.3}, "mean_basin_volumes_Å3": {"Na": 10.0, "Mg": 6.9, "Pa": 21.9, "Te": 48.1}}, "ground_state": {"method": "r²SCAN+rVV10", "program": "our DFT code", "energy_above_hull_meV_per_atom": 0, "magnetic_order": "none"}, "run_times": {"this_property": ["Our DFT code, r²SCAN+rVV10 single point with Bader charges (12 atoms, 5×5×5 k-mesh): 12 s on 16 vCPUs (AMD EPYC)."]}}